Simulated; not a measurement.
{"formula": "Ti2SnC", "space_group": "P6_3/mmc", "property": "relaxed structure and ground state", "method": {"name": "SCAN", "program": "VASP 6.6.1", "in_general": "The crystal is relaxed with density functional theory in VASP, a plane-wave PAW code, using SCAN, a meta-GGA functional, with spin. DFT starts from a learned potential's guess (PET-MAD or PET-OMat) where that lies near the starting structure, and from the starting structure too where the guess goes far. A few collinear magnetic orders are tried wherever a moment survives, and the relaxation keeps the starting symmetry unless such an order lowers it. All this is at 0 K, for perfectly ordered crystals, without zero-point energy, spin–orbit coupling, a Hubbard U or long-range dispersion forces. VASP gives the energies, forces and stresses, and our own optimiser moves the atoms and the cell, with the stress corrected for the finite cutoff."}, "structure": {"cell": {"a": 3.159, "c": 13.636}, "sites": [["Ti", "4f", "1/3", "2/3", 0.5813], ["Sn", "2c", "1/3", "2/3", 0.25], ["C", "2a", 0, 0, 0]], "relaxed_in": "SCAN", "starting_structure": "a calculated one from the Materials Project", "before_relaxation": {"space_group": "P6_3/mmc", "cell": {"a": 3.17, "c": 13.695}, "sites": [["Ti", "4f", "1/3", "2/3", 0.5813], ["Sn", "2c", "1/3", "2/3", 0.25], ["C", "2a", 0, 0, 0]]}}, "values": {"volume_Å3_per_atom": 14.73, "density_g_per_cm3": 6.38, "formation_energy_eV_per_atom": -0.827, "band_gap_eV": 0.0, "magnetic_order": "none"}, "notes_on_the_results": {"notes": ["Relaxed Ti₂SnC: space group P6_3/mmc, 8 atoms in the primitive cell, 14.73 Å³ per atom, 6.38 g/cm³", "Neighbours: Ti has 3 C at 2.13 Å, 9 Ti (3 at 2.87 and 6 at 3.16 Å) and 3 Sn at 2.94 Å. Sn has 6 Ti at 2.94 Å and 6 Sn at 3.16 Å [anticuboctahedron]. C has 6 Ti at 2.13 Å [CTi₆ octahedron, angles 85 to 95°].", "Formation energy: −0.827 eV per atom, from ω-Ti (space group P6/mmm, ferrimagnetic in SCAN, unlike the real metal; SCAN puts this form 27 meV per atom lower than hcp Ti), grey Sn (space group Fd-3m) and graphite (space group P6_3/mmc).", "Magnetism: no moments. No lower state came from starting with parallel spins.", "Band gap (SCAN): none, so it is a metal. The density of states at the Fermi level, averaged over about 0.1 eV, is 0.39 per eV per atom."]}, "run_times": {"this_calculation": ["VASP, SCAN single point, 4 runs (8 atoms): from 2.5 min (300 k-points, light settings) to 6.0 min (507 k-points) on 4 vCPUs (AMD EPYC), summing to 17 min.", "The learned potential PET-OMat, finite-difference Hessian to precondition DFT's relaxation, 2 runs (8 atoms): 8 to 9 s each on 4 vCPUs (AMD EPYC).", "VASP, SCAN relaxation, 2 runs (8 atoms): 5.7 min (507 k-points, 3 steps) and 15 min (300 k-points, 4 steps) on 16 vCPUs (AMD EPYC).", "VASP, SCAN single point with band energies (8 atoms, 441 k-points, bands at 114 k-points): 5.2 min on 16 vCPUs (AMD EPYC).", "Together these used 8.1 vCPU-hours."]}}